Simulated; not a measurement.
{"formula": "RhSbSe", "space_group": "P2_13", "property": "point defect", "of": {"defect": "F on Se's site"}, "method": {"name": "HSE06 supercell at one k-point, with the atoms held where r²SCAN left them after a search in PBEsol, and corrected for its size", "program": "VASP 6.6.1, with our DFT code for the band gap and the permittivities, and pydefect 0.10.1 for the correction", "known_error": "Twenty donors' levels were 0.13 eV from measured ones on average, but the eight deeper than 0.1 eV were 0.3 off and the worst 1.2."}, "notes": ["Charges from +1 to −1 were calculated, in a supercell of 48 atoms whose images lie 10.8 Å apart. There, at one mean-value k-point, away from Γ, VASP relaxed ten defect structures with PBEsol, and then, with r²SCAN, the best at each charge that the defect held. A relaxation stops, often at its first step in the second functional, once it is predicted to gain under 4 meV more in the first or 8 meV in the second, and that gain is counted. One that runs out of steps may have up to 50 meV left. The size correction (after Kumagai and Oba) uses a static permittivity of 25.", "Only the nearest neighbours are listed, so longer bonds may be left out.", "A shallow level's depth isn't the hybrid's own, since the model takes its mass and permittivity from the study in r²SCAN."], "caution": "Some of these results are doubtful; see the notes after them.", "values": {"host_band_gap_eV": 1.19, "stable_charges": [1, 0], "further_charges_may_be_stable": true, "transition_levels": [{"charges": "+1/0", "above_valence_band_eV": 1.14, "below_conduction_band_eV": 0.05, "kind": "shallow donor"}]}, "structure": {"cell": {"a": 6.224}, "sites": [["Rh", "4a", 0.2539, 0.2539, 0.2539], ["Sb", "4a", 0.6271, 0.6271, 0.6271], ["Se", "4a", 0.8713, 0.8713, 0.8713]], "relaxed_in": "r²SCAN", "starting_structure": "a calculated one from the Materials Project"}, "ground_state": {"method": "r²SCAN", "program": "our DFT code", "energy_above_hull_meV_per_atom": 0, "magnetic_order": "none"}, "notes_on_the_results": {"notes": ["VASP then ran HSE06 on two of the defect's structures and on the perfect cell, with the atoms held. Those are the states that were stable in r²SCAN or might become so, and the hybrid hasn't tested any other charge. The valence-band top is the perfect cell's highest level, moved by r²SCAN's step from its k-point to the true top, and the gap of 1.2 eV is HSE06's by our DFT code. These values leave out spin–orbit coupling, which narrows the ground state's gap by 0.05 eV.", "As the Fermi level rises through the gap, the defect's charge goes from +1 to 0. (+1/0) is shallow: no deeper state of its electron was found, and a hydrogen-like model with a calculated band mass of 2.3 free-electron masses binds it by roughly 0.051 eV. No negative state was found to be stable in the gap.", "Counting from the valence-band top, the study from r²SCAN's energies, in the same gap, has (+1/0) shallow, about 0.051 eV from the conduction-band bottom by a hydrogen-like model.", "At a charge of +1, it has 1 Sb at 2.10 Å and 1 Rh at 2.71 Å, where Se had 3 Rh at 2.57 Å and 1 Sb at 2.63 Å (of which 2 Rh are now 2.77 to 2.80 Å away), and lies 0.5 Å off the site.", "In HSE06 some of the charge is in a band at a charge of 0, so that state is left out.", "This method can miss carriers that trap themselves on low-spin Co in its oxides, so it may miss one on Rh here, and a shallow level may in truth be deep. At a charge of −1 the extra electrons spread widely from each of the search's usual starting structures that settled in PBEsol, whose conduction band lies too low. So four distorted starting structures were relaxed again at a k-point where that band lies 0.12 eV higher. None gave a settled structure with those electrons localised in the gap. A DX centre isn't ruled out.", "These further numbers aren't settled. A state at a charge of 0 isn't counted, since some of the charge is in a band. If it is counted, then by HSE06's own states, at +1 and 0, (+1/0) lies 0.22 eV below the conduction-band bottom. The energy of so spread an electron depends on the cell. At its one k-point, the perfect crystal's lowest empty level lies 0.15 eV above the conduction-band bottom, and the electron gains up to 0.14 eV by exchange with itself.", "The remaining notes are on the crystal's structure and ground state.", "Without spin–orbit coupling, a narrow gap in r²SCAN of a compound of Sb, Te, Hg or Tl can be too wide as well as too narrow."]}, "run_times": {"this_property": ["Our DFT code, HSE06 single point with band energies (12 atoms, 54 k-points, bands at 5 k-points): 1.7 min on 16 vCPUs (AMD EPYC).", "Our DFT code, HSE06 single point (12 atoms, 54 k-points): 33 s on 16 vCPUs (AMD EPYC).", "Our DFT code, r²SCAN single point with band energies (12 atoms, 5×5×5 k-mesh, bands at 4 k-points): 10 s on 4 vCPUs (AMD EPYC).", "Our DFT code, r²SCAN DFPT Γ-point phonons, permittivity and Born charges with their ground state (12 atoms, 5×5×5 k-mesh, further k-points of its own for the field's response): 73 s on 16 vCPUs (AMD EPYC).", "pydefect, finite-size charge corrections, 10 runs: 2 to 3 s each on 4 vCPUs, summing to 21 s.", "Its runs, timed or not, include those on the perfect crystal, and the semilocal search for the defect's structures."]}}